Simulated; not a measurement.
{"formula": "BaMgCdBr6", "space_group": "P-31c", "property": "orbital make-up of the electronic states", "method": {"name": "r²SCAN+rVV10, with Löwdin's projections of the states", "program": "our DFT code", "known_error": "In our tests on 61 crystals, our DFT code and VASP agreed within 0.05 eV on a centre and 1 point on a share nine times in ten, but another choice of orbitals often changes a share by 10 to 60% of itself, and typically moves a centre by 0.1 eV, or by 0.3 for an early metal's d and 0.7 for a metal's p."}, "notes": ["Our DFT code projects the states on free atoms' orbitals, made orthogonal by Löwdin's method, and our own script averages over energy, so counts and shares are approximate.", "A shell's centre is the mean energy of the middle 80% of its filled states, over all its element's atoms, and its marks are the means around their 10% and 90% points. Its count includes its share of the bonds, so a formally empty shell has one too.", "In our tests against measurement (in arXiv:1505.05245 and arXiv:2007.11150), r²SCAN put the d states of Zn and Cd 1.6 to 3.2 eV too high.", "Energies are from the valence-band top, and states are counted down to −17 eV. A shell may have gaps between its marks, so its centre is a mean and needn't be a level. Weight in a distant band can pull a mark far out, and the centre too.", "The shares of the highest filled and the lowest empty state are means over any states that are degenerate with them. Those within 0.3 eV can differ, since a flatter band nearby can outweigh that state.", "The empty d shell of Ba is projected on for the shares, and not for the counts.", "The d shell of Ba is wide enough to take in part of the neighbours' states, so its weight in the filled states can be too high.", "These states are calculated without spin–orbit coupling, which would split Ba 5p and Br 4p.", "The remaining notes are on the crystal's structure and ground state.", "The gap of a halide in r²SCAN+rVV10 is typically 25 to 35% too narrow, by our tests."], "caution": "Some of these results are doubtful; see the notes after them.", "structure": {"cell": {"a": 7.041, "c": 13.72}, "sites": [["Ba", "2b", 0, 0, 0], ["Mg", "2c", "1/3", "2/3", 0.25], ["Cd", "2d", "2/3", "1/3", 0.25], ["Br", "12i", 0.0101, 0.3754, 0.1362]], "relaxed_in": "r²SCAN+rVV10", "starting_structure": "a calculated one from the Alexandria database"}, "values": {"filled_shells": {"Ba 5p": {"electrons_per_atom": 6.0, "centre_eV": -11.26, "lower_mark_eV": -11.8, "upper_mark_eV": -11.2}, "Cd 4d": {"electrons_per_atom": 10.0, "centre_eV": -6.85, "lower_mark_eV": -6.9, "upper_mark_eV": -6.7}, "Br 4p": {"electrons_per_atom": 5.7, "centre_eV": -1.18, "lower_mark_eV": -2.7, "upper_mark_eV": -0.2}}, "shares_within_0.3_eV_of_the_valence_band_top_percent": {"Br 4p": 97, "Cd 4d": 2, "Ba 5d": 1, "the rest": 1}, "shares_within_0.3_eV_of_the_conduction_band_bottom_percent": {"Br 4p": 17, "Ba 5d": 11, "the rest": 72}, "shares_of_the_highest_filled_state_percent": {"Br 4p": 97, "Cd 4d": 2, "the rest": 1}, "shares_of_the_lowest_empty_state_percent": {"Br 4p": 12, "Ba 5d": 1, "the rest": 87}}, "ground_state": {"method": "r²SCAN+rVV10", "program": "our DFT code", "energy_above_hull_meV_per_atom": 60, "magnetic_order": "none"}, "notes_on_the_results": {"notes": ["The highest energy at which Ba 5p holds most of the states is −11.20 eV, and the next band begins 4.25 eV above that.", "The rest of the states lies in shells that aren't named, such as most elements' outer s, or in no orbital, as between the atoms. At the conduction-band bottom it is so large that the named shells are a poor description. Most metals' empty p shells aren't projected on, so their neighbours' counts and shares take in part of that weight."]}, "run_times": {"this_property": ["Our DFT code, r²SCAN+rVV10 single point with density of states, 2 runs (18 atoms, 48 k-points, 324-point k-mesh for the density of states): 29 to 33 s each on 16 vCPUs (Intel Xeon).", "Of these, the runs added for the analysis of the shells (methods run: r²SCAN+rVV10) used 7.7 vCPU-minutes.", "Of these, the runs added for the analysis of the band edges (methods run: r²SCAN+rVV10) used 8.8 vCPU-minutes.", "A calculation may also rest on runs that weren't added for it."]}}